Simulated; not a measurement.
{"material": "R-3m LiPb(10-11) on P-3m1 PtSe₂(0001)", "family": "joints between two conductors", "design": {"substrate": "PtSe2", "film": "LiPb", "fit": 1}, "method": "One abrupt interface between two stoichiometric slabs in vacuum, at 0 K, with the film strained to the substrate. Indices are on the axes of each space group's standard setting. Each crystal was relaxed beforehand in r²SCAN+rVV10 in VASP. The learned potential PET-MAD ranked its faces and endings, and with D3 chose the arrangement, and but for magnetic metals and some other magnets set the film's thinning and inner displacements and each slab's far face, which DFT holds as they are. r²SCAN+rVV10 in our DFT code (PAW, 480 eV, dipole correction) relaxed up to 6 Å on each side of the interface, and the same atoms of each slab alone, for up to three pairs of endings. The values are those of the pair with the highest work of separation less the cost of its two cuts, which is the potential's less what the bare slabs gain in DFT.", "check_against_measurements": {"summary": "The works were compared with published values for 30 pairs. The 6 pairs of solid elements, whose values rest on estimated surface energies, were 0.27 J/m² off (root mean square), but the 24 of a metal on a carbide, nitride or boride, mostly measured as liquid drops and then raised by 28% (the median by which the solid metals' calculated surface energies exceed their liquids' measured surface tensions), were 1.3 J/m² too high on average, and their differences hardly beat predicting none (1.15 against 1.26 J/m²). The work functions of 41 faces, nearly all of elements, were 0.31 eV off, and 0.11 eV too low on average. Works between other compounds, and the distance, are unchecked. About a fifth of the library was added after this comparison: most of its magnets, ordered alloys and semimetals, every crystal of over 24 atoms, and those with Pr, Nd or a noble gas.", "properties": {"work of separation": {"bar": "missed, with an error in a change of 1.18 J/m², against a bar of 0.45 and 1.44 for predicting no change", "least_change_taken_as_resolved": "1.45 J/m²"}, "contact potential": {"bar": "missed, with an error in a change of 0.41 eV, against a bar of 0.30 and 0.82 for predicting no change", "least_change_taken_as_resolved": "0.45 eV"}}}, "warnings": ["Nothing tests how far the two crystals would react in time, or whether this interface could be grown. Other faces, endings or oxygen contents can give very different values."], "caution": "Some of these results are doubtful; see the notes after them.", "substrate": {"formula": "PtSe2", "space_group": "P-3m1", "lattice_lengths_A": [3.73, 3.73, 5.346], "face": "(0001)", "cells_in_the_ending": 1, "outer_planes_before_relaxing": "Se, Pt at 1.3 Å, Se at 2.6 Å", "on_the_relaxed_bare_face": "each element's outermost atom lies at a depth of 0.0 Å for Se and 1.3 Å for Pt", "bare_work_function_eV": 4.95}, "film": {"formula": "LiPb", "space_group": "R-3m", "lattice_lengths_A": [4.973, 4.973, 6.115], "face": "(10-11)", "cells_in_the_ending": 1, "outer_planes_before_relaxing": "Li, Pb at 1.8 Å", "on_the_relaxed_bare_face": "each element's outermost atom lies at a depth of 0.0 Å for Li and 1.6 Å for Pb", "note": "The lattice lengths are the unstrained crystal's, and the bare levels the strained film's.", "bare_work_function_eV": 2.74}, "fit": "12 cells of LiPb(10-11) on 12 of PtSe₂(0001), with [1-432] along [11-20], in 144.6 Å² and 204 atoms; the film is strained by +2.0% and −4.7% in the plane and +1.9% along its normal", "values": {"work_of_separation_J_per_m2": 0.94, "shortest_distance_across_A": 2.49, "contact_potential_eV": -2.21}, "standard_errors": {"contact_potential_eV": 0.18}, "definitions": {"work_of_separation_J_per_m2": "The energy to part the interface into two relaxed slabs, with the film still strained.", "shortest_distance_across_A": "The shortest distance between an atom of the substrate and one of the film.", "contact_potential_eV": "The film's work function less the substrate's, on the bare faces that join.", "standard_errors": "Rough allowances for tied endings, a field in a slab, charge in r²SCAN's bands or a semimetal's gap on the k-mesh. They aren't statistical, and leave out the method's own error."}, "search": ["the learned potential PET-MAD, with D3's dispersion, relaxed 32 placings of 2 pairs of endings, and has a work of separation of 1.31 J/m² for this one", "PtSe₂ ends, before relaxing and in one cell of its face, in Se, Pt at 1.3 Å, Se at 2.6 Å", "LiPb ends, before relaxing and in one cell of its face, in Li, Pb at 1.8 Å"], "other_endings": ["in the same DFT with LiPb ending in Pb, Li at 1.8 Å, which ranks 0.40 J/m² behind: contact potential −0.90 eV and work of separation 0.54 J/m², with a bare work function of 4.05 eV for LiPb and Pb–Se nearest across (its joined cell's furthest atom, of Pb, moved 0.14 Å)"], "bonding": "shortest distance across 2.49 Å (Li–Se, the film's atom first); contacts within 1.17 times their covalent radii and 0.7 Å of both atoms' shortest: Li–Se 16.6 per nm² at 2.49–2.87 Å, Li–Pt 2.8 per nm² at 2.87–2.96 Å", "structure": {"cell_A": [[-11.191, 0.0, 0.0], [3.73, -12.922, 0.0], [0.0, 0.0, 40.32]], "symbols": "Se Pt Se Se Pt Se Se Pt Se Se Pt Se Se Pt Se Se Pt Se Se Pt Se Se Pt Se Se Pt Se Se Pt Se Se Pt Se Se Pt Se Se Pt Se Se Pt Se Se Pt Se Se Pt Se Se Pt Se Se Pt Se Se Pt Se Se Pt Se Se Pt Se Se Pt Se Se Pt Se Se Pt Se Se Pt Se Se Pt Se Se Pt Se Se Pt Se Se Pt Se Se Pt Se Se Pt Se Se Pt Se Se Pt Se Se Pt Se Se Pt Se Se Pt Se Pb Li Pb Li Pb Li Pb Li Pb Li Pb Li Pb Li Pb Li Pb Li Pb Li Pb Li Pb Li Pb Li Pb Li Pb Li Pb Li Pb Li Pb Li Pb Li Pb Li Pb Li Pb Li Pb Li Pb Li Pb Li Pb Li Pb Li Pb Li Pb Li Pb Li Pb Li Pb Li Pb Li Pb Li Pb Li Pb Li Pb Li Pb Li Pb Li Pb Li Pb Li Pb Li Pb Li Pb Li Pb Li Pb Li Pb Li Pb Li", "substrate_atoms": 108, "positions_from_the_learned_potential_A": [[-3.72, -8.62, 6.5], [-5.59, -9.69, 7.81], [-5.59, -7.54, 9.09], [-3.73, -8.61, 11.79], [-5.6, -9.69, 13.1], [-5.6, -7.54, 14.4], [-3.74, -8.61, 17.11], [-5.62, -9.69, 18.39], [-5.61, -7.53, 19.77], [-5.59, -5.39, 6.5], [-7.46, -6.46, 7.81], [-7.46, -4.31, 9.09], [-5.6, -5.38, 11.79], [-7.46, -6.46, 13.1], [-7.46, -4.31, 14.4], [-5.59, -5.4, 17.06], [-7.46, -6.46, 18.35], [-7.41, -4.31, 19.69], [-7.46, -2.15, 6.5], [-9.32, -3.23, 7.81], [-9.32, -1.08, 9.09], [-7.46, -2.15, 11.79], [-9.33, -3.23, 13.1], [-9.33, -1.08, 14.4], [-7.45, -2.17, 17.01], [-9.31, -3.24, 18.32], [-9.33, -1.07, 19.62], [0.01, -8.62, 6.5], [-1.86, -9.69, 7.81], [-1.86, -7.54, 9.09], [-0.0, -8.61, 11.79], [-1.87, -9.69, 13.1], [-1.87, -7.54, 14.4], [-0.02, -8.61, 17.06], [-1.89, -9.67, 18.39], [-1.87, -7.52, 19.77], [-1.86, -5.39, 6.5], [-3.72, -6.46, 7.81], [-3.73, -4.31, 9.09], [-1.87, -5.38, 11.79], [-3.73, -6.46, 13.1], [-3.73, -4.31, 14.4], [-1.86, -5.39, 17.04], [-3.73, -6.44, 18.38], [-3.69, -4.22, 19.67], [-3.72, -2.15, 6.5], [-5.59, -3.23, 7.81], [-5.59, -1.08, 9.09], [-3.73, -2.15, 11.79], [-5.6, -3.23, 13.1], [-5.6, -1.08, 14.4], [-3.72, -2.16, 16.99], [-5.58, -3.22, 18.32], [-5.57, -1.04, 19.64], [-1.86, -11.85, 6.5], [-7.46, -0.0, 7.81], [-3.73, -10.77, 9.09], [-1.87, -11.85, 11.79], [-7.46, -0.0, 13.1], [-3.73, -10.77, 14.4], [-1.88, -11.82, 17.05], [-3.73, -12.92, 18.34], [-3.75, -10.78, 19.81], [-7.46, -8.62, 6.5], [1.87, -9.69, 7.81], [1.87, -7.54, 9.09], [-7.46, -8.61, 11.79], [1.87, -9.69, 13.1], [1.87, -7.54, 14.4], [-7.46, -8.61, 17.05], [1.86, -9.7, 18.33], [1.86, -7.57, 19.68], [-9.32, -5.39, 6.5], [0.01, -6.46, 7.81], [0.0, -4.31, 9.09], [-9.33, -5.38, 11.79], [-0.0, -6.46, 13.1], [-0.0, -4.31, 14.4], [-9.32, -5.39, 17.02], [0.01, -6.46, 18.35], [0.01, -4.3, 19.65], [0.01, -2.15, 6.5], [-1.86, -3.23, 7.81], [-1.86, -1.08, 9.09], [-0.0, -2.15, 11.79], [-1.87, -3.23, 13.1], [-1.87, -1.08, 14.4], [0.01, -2.16, 16.98], [-1.84, -3.22, 18.3], [-1.86, -1.07, 19.59], [1.87, -11.85, 6.5], [-3.72, -0.0, 7.81], [0.0, -10.77, 9.09], [1.87, -11.85, 11.79], [-3.73, -0.0, 13.1], [-0.0, -10.77, 14.4], [1.87, -11.83, 17.0], [0.0, -12.92, 18.29], [-0.03, -10.81, 19.67], [-5.59, -11.85, 6.5], [-11.19, -0.0, 7.81], [-7.46, -10.77, 9.09], [-5.6, -11.85, 11.79], [0.0, 0.0, 13.1], [-7.46, -10.77, 14.4], [-5.58, -11.82, 17.04], [0.0, -0.01, 18.29], [-7.52, -10.83, 19.68], [-10.4, -2.36, 33.82], [-9.16, -0.21, 32.04], [-10.4, -2.36, 30.41], [-9.15, -0.21, 28.65], [-10.39, -2.36, 26.86], [-9.11, -0.18, 25.16], [-10.33, -2.3, 23.56], [-9.12, -0.08, 21.84], [-2.63, -3.44, 33.82], [-1.39, -1.28, 32.04], [-2.63, -3.44, 30.41], [-1.38, -1.28, 28.65], [-2.62, -3.43, 26.86], [-1.41, -1.28, 25.15], [-2.79, -3.5, 23.47], [-1.36, -1.34, 21.97], [-6.05, -4.51, 33.82], [-4.81, -2.36, 32.04], [-6.05, -4.51, 30.41], [-4.8, -2.36, 28.65], [-6.04, -4.51, 26.86], [-4.86, -2.37, 25.12], [-6.1, -4.56, 23.28], [-4.83, -2.61, 21.46], [-9.47, -5.59, 33.82], [-8.23, -3.44, 32.04], [-9.47, -5.59, 30.41], [-8.22, -3.44, 28.65], [-9.46, -5.59, 26.86], [-8.17, -3.45, 25.16], [-9.41, -5.54, 23.38], [-9.12, -3.24, 21.15], [-1.7, -6.67, 33.82], [-0.45, -4.51, 32.04], [-1.7, -6.67, 30.41], [-0.45, -4.52, 28.65], [-1.69, -6.66, 26.86], [-0.44, -4.5, 25.14], [-1.78, -6.67, 23.51], [-0.54, -4.45, 22.03], [-5.12, -7.74, 33.82], [-3.87, -5.59, 32.04], [-5.12, -7.75, 30.41], [-3.87, -5.59, 28.65], [-5.11, -7.74, 26.86], [-3.93, -5.6, 25.18], [-5.12, -7.76, 23.42], [-3.83, -6.12, 21.29], [-8.54, -8.82, 33.82], [-7.29, -6.67, 32.04], [-8.54, -8.82, 30.41], [-7.29, -6.67, 28.65], [-8.53, -8.82, 26.86], [-7.29, -6.64, 25.11], [-8.45, -8.74, 23.31], [-7.46, -6.49, 21.26], [-0.77, -9.9, 33.82], [0.48, -7.74, 32.04], [-0.76, -9.9, 30.41], [0.48, -7.75, 28.65], [-0.76, -9.89, 26.86], [0.52, -7.73, 25.1], [-0.66, -9.92, 23.39], [0.23, -7.57, 21.59], [-4.19, -10.97, 33.82], [-2.94, -8.82, 32.04], [-4.18, -10.98, 30.41], [-2.94, -8.82, 28.65], [-4.18, -10.97, 26.86], [-2.9, -8.84, 25.15], [-4.13, -10.97, 23.49], [-2.8, -9.03, 21.6], [-7.61, -12.05, 33.82], [-6.36, -9.9, 32.04], [-7.6, -12.05, 30.41], [-6.36, -9.9, 28.65], [-7.6, -12.05, 26.86], [-6.37, -9.87, 25.15], [-7.58, -11.99, 23.46], [-5.93, -9.72, 21.32], [-3.57, -0.21, 33.82], [1.41, -10.97, 32.04], [-3.56, -0.21, 30.41], [1.42, -10.98, 28.65], [-3.55, -0.2, 26.86], [1.45, -10.93, 25.12], [-3.57, -0.19, 23.4], [1.7, -10.85, 21.51], [-6.99, -1.28, 33.82], [-2.01, -12.05, 32.04], [-6.98, -1.28, 30.41], [-2.0, -12.05, 28.65], [-6.97, -1.28, 26.86], [-1.97, -12.07, 25.13], [-6.98, -1.36, 23.33], [-1.92, -12.07, 21.47]], "relaxed_positions_A": [[-3.72, -8.62, 6.5], [-5.59, -9.69, 7.81], [-5.59, -7.54, 9.09], [-3.73, -8.61, 11.79], [-5.6, -9.69, 13.1], [-5.6, -7.54, 14.4], [-3.74, -8.6, 17.08], [-5.61, -9.69, 18.36], [-5.58, -7.54, 19.79], [-5.59, -5.39, 6.5], [-7.46, -6.46, 7.81], [-7.46, -4.31, 9.09], [-5.6, -5.38, 11.79], [-7.46, -6.46, 13.1], [-7.46, -4.31, 14.4], [-5.59, -5.41, 17.02], [-7.46, -6.46, 18.31], [-7.4, -4.31, 19.66], [-7.46, -2.15, 6.5], [-9.32, -3.23, 7.81], [-9.32, -1.08, 9.09], [-7.46, -2.15, 11.79], [-9.33, -3.23, 13.1], [-9.33, -1.08, 14.4], [-7.45, -2.17, 16.96], [-9.31, -3.24, 18.26], [-9.33, -1.05, 19.57], [0.01, -8.62, 6.5], [-1.86, -9.69, 7.81], [-1.86, -7.54, 9.09], [0.0, -8.61, 11.79], [-1.87, -9.69, 13.1], [-1.87, -7.54, 14.4], [-0.01, -8.61, 17.0], [-1.88, -9.68, 18.33], [-1.84, -7.53, 19.73], [-1.86, -5.39, 6.5], [-3.72, -6.46, 7.81], [-3.73, -4.31, 9.09], [-1.87, -5.38, 11.79], [-3.73, -6.46, 13.1], [-3.73, -4.31, 14.4], [-1.87, -5.4, 16.99], [-3.72, -6.44, 18.35], [-3.69, -4.2, 19.63], [-3.72, -2.15, 6.5], [-5.59, -3.23, 7.81], [-5.59, -1.08, 9.09], [-3.73, -2.15, 11.79], [-5.6, -3.23, 13.1], [-5.6, -1.08, 14.4], [-3.73, -2.15, 16.92], [-5.58, -3.22, 18.26], [-5.57, -1.02, 19.59], [-1.86, -11.85, 6.5], [-7.46, -0.0, 7.81], [-3.73, -10.77, 9.09], [-1.87, -11.85, 11.79], [-7.46, 0.0, 13.1], [-3.73, -10.77, 14.4], [-1.88, -11.81, 16.98], [-3.73, -12.91, 18.26], [-3.71, -10.78, 19.76], [-7.46, -8.62, 6.5], [1.87, -9.69, 7.81], [1.87, -7.54, 9.09], [-7.46, -8.61, 11.79], [1.87, -9.69, 13.1], [1.87, -7.54, 14.4], [-7.44, -8.6, 17.03], [1.86, -9.69, 18.28], [1.84, -7.57, 19.64], [-9.32, -5.39, 6.5], [0.01, -6.46, 7.81], [0.0, -4.31, 9.09], [-9.33, -5.38, 11.79], [0.0, -6.46, 13.1], [0.0, -4.31, 14.4], [-9.33, -5.38, 16.98], [0.01, -6.45, 18.29], [-0.01, -4.29, 19.6], [0.01, -2.15, 6.5], [-1.86, -3.23, 7.81], [-1.86, -1.08, 9.09], [0.0, -2.15, 11.79], [-1.87, -3.23, 13.1], [-1.87, -1.08, 14.4], [0.01, -2.15, 16.92], [-1.85, -3.21, 18.23], [-1.86, -1.07, 19.53], [1.87, -11.85, 6.5], [-3.72, -0.0, 7.81], [0.0, -10.77, 9.09], [1.87, -11.85, 11.79], [-3.73, 0.0, 13.1], [0.0, -10.77, 14.4], [1.87, -11.82, 16.94], [0.01, -12.91, 18.22], [-0.02, -10.82, 19.62], [-5.59, -11.85, 6.5], [-11.19, -0.0, 7.81], [-7.46, -10.77, 9.09], [-5.6, -11.85, 11.79], [0.0, 0.0, 13.1], [-7.46, -10.77, 14.4], [-5.58, -11.81, 16.99], [0.0, -0.0, 18.23], [-7.53, -10.84, 19.66], [-10.4, -2.37, 33.99], [-9.16, -0.22, 32.21], [-10.4, -2.38, 30.58], [-9.15, -0.22, 28.82], [-10.39, -2.37, 27.03], [-9.11, -0.21, 25.27], [-10.32, -2.33, 23.59], [-9.16, -0.11, 21.87], [-2.63, -3.45, 33.99], [-1.38, -1.3, 32.21], [-2.63, -3.45, 30.58], [-1.38, -1.3, 28.82], [-2.62, -3.45, 27.03], [-1.41, -1.3, 25.24], [-2.79, -3.51, 23.53], [-1.34, -1.35, 21.97], [-6.05, -4.53, 33.99], [-4.8, -2.37, 32.21], [-6.05, -4.53, 30.58], [-4.8, -2.38, 28.82], [-6.04, -4.52, 27.03], [-4.87, -2.38, 25.24], [-6.09, -4.57, 23.33], [-4.8, -2.6, 21.47], [-9.47, -5.6, 33.99], [-8.22, -3.45, 32.21], [-9.47, -5.61, 30.58], [-8.22, -3.45, 28.82], [-9.46, -5.6, 27.03], [-8.16, -3.47, 25.26], [-9.39, -5.56, 23.42], [-9.13, -3.24, 21.13], [-1.7, -6.68, 33.99], [-0.45, -4.53, 32.21], [-1.7, -6.68, 30.58], [-0.45, -4.53, 28.82], [-1.69, -6.68, 27.03], [-0.44, -4.52, 25.22], [-1.78, -6.7, 23.56], [-0.57, -4.49, 22.02], [-5.12, -7.76, 33.99], [-3.87, -5.6, 32.21], [-5.12, -7.76, 30.58], [-3.87, -5.61, 28.82], [-5.11, -7.75, 27.03], [-3.94, -5.6, 25.29], [-5.1, -7.78, 23.48], [-3.83, -6.11, 21.29], [-8.54, -8.83, 33.99], [-7.29, -6.68, 32.21], [-8.53, -8.84, 30.58], [-7.29, -6.68, 28.82], [-8.53, -8.83, 27.03], [-7.28, -6.66, 25.23], [-8.44, -8.77, 23.36], [-7.49, -6.5, 21.23], [-0.77, -9.91, 33.99], [0.48, -7.76, 32.21], [-0.76, -9.91, 30.58], [0.48, -7.76, 28.82], [-0.76, -9.91, 27.03], [0.53, -7.74, 25.19], [-0.69, -9.94, 23.46], [0.27, -7.64, 21.65], [-4.19, -10.99, 33.99], [-2.94, -8.84, 32.21], [-4.18, -10.99, 30.58], [-2.94, -8.84, 28.82], [-4.18, -10.98, 27.03], [-2.91, -8.85, 25.28], [-4.14, -10.98, 23.54], [-2.82, -9.02, 21.63], [-7.61, -12.07, 33.99], [-6.36, -9.91, 32.21], [-7.6, -12.07, 30.58], [-6.35, -9.91, 28.82], [-7.59, -12.06, 27.03], [-6.37, -9.88, 25.28], [-7.57, -12.0, 23.54], [-5.91, -9.74, 21.3], [-3.56, -0.22, 33.99], [1.41, -10.99, 32.21], [-3.56, -0.22, 30.58], [1.42, -10.99, 28.82], [-3.55, -0.22, 27.03], [1.44, -10.95, 25.23], [-3.59, -0.21, 23.47], [1.68, -10.92, 21.55], [-6.98, -1.3, 33.99], [-2.01, -12.07, 32.21], [-6.98, -1.3, 30.58], [-2.0, -12.07, 28.82], [-6.97, -1.29, 27.03], [-1.99, -12.09, 25.24], [-6.99, -1.38, 23.39], [-1.96, -12.1, 21.54]], "largest_force_eV_per_A": 0.021}, "notes_on_the_results": {"warnings": ["PtSe₂ has few states at its Fermi level, which its faces, strain or doping can therefore move, and it's calculated without spin–orbit coupling. On this k-mesh its slab shows a gap of 0.36 eV, within which that level is unsure, and the standard errors allow half of it.", "The calculated cell of PtSe₂ differs in shape from its measured one by over 5%, so the fit and the strains may not be the real crystal's."]}, "run_times": ["structure search with the learned potential PET-MAD and D3 (204 atoms): 422 s on 16 vCPUs (AMD EPYC).", "r²SCAN+rVV10 relaxation of a slab in our DFT code, 5 runs (96 to 204 atoms): 56 to 1,011 s each on 16 vCPUs (AMD EPYC, Intel Xeon).", "r²SCAN+rVV10 single point of a slab in our DFT code, 2 runs (204 atoms): 341 to 547 s each on 60 vCPUs (Intel Xeon).", "r²SCAN+rVV10 single point of a slab in our DFT code, 4 runs (96 to 108 atoms): 116 to 439 s each on 16 vCPUs (AMD EPYC)."]}